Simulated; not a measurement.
{"formula": "Sr3Si4P6", "space_group": "P2_1/m", "property": "electronic permittivity and Born charges", "method": {"name": "HSE06 perturbation theory, with the ions held, on the structure from r²SCAN", "program": "dft", "known_error": "In our tests of HSE06 on 19 crystals without moments, the electronic permittivity was typically 2% from the measured one, and at worst 35% too low."}, "caution": "Some of these results are doubtful; see the notes after them.", "structure": {"cell": {"a": 7.423, "b": 7.205, "c": 11.153, "beta": 99.62}, "sites": [["Sr", "2e", 0.0025, 0.25, 0.0119], ["Sr", "2e", 0.4143, 0.25, 0.6546], ["Sr", "2e", 0.9087, 0.25, 0.6413], ["Si", "2e", 0.3217, 0.25, 0.3054], ["Si", "2e", 0.8312, 0.25, 0.3061], ["Si", "4f", 0.4765, 0.5773, 0.9067], ["P", "2e", 0.1083, 0.25, 0.428], ["P", "2e", 0.6049, 0.25, 0.4237], ["P", "4f", 0.1957, 0.0011, 0.8151], ["P", "4f", 0.2879, 0.5009, 0.1842]], "relaxed_in": "r²SCAN", "starting_structure": "a guess, made by putting other elements into another crystal's structure, and relaxing or resizing it with learned potentials"}, "values": {"electronic_permittivity": null, "refractive_index": null, "principal_refractive_indices": null, "birefringence": null, "reflectance_below_the_gap": null, "electronic_polarisability_Å3_per_formula_unit": null, "electronic_permittivity_tensor": null, "born_charges_e": null}, "ground_state": {"method": "r²SCAN", "program": "dft", "energy_above_hull_meV_per_atom": 3, "magnetic_order": "none"}, "notes_on_the_results": {"notes": ["Those differ slightly, which adds to the error of any difference between the runs, and can by itself fail a check.", "The numbers that follow are only as calculated, and are too unsure to count as results. The response to a field didn't converge with the k-points of our usual mesh, and no finer one was run.", "Electronic permittivity ε∞, with the ions held: 7.50 along b, and from 7.67 to 8.46 in the plane of a and c, with a mean of 7.88. Well below the gap and above the vibrations, the mean gives a refractive index of 2.806, and the birefringence is 0.169.", "Born charges in e, as means over directions, with their range over an element's sites: Sr +2.57 to +2.99, Si +0.95 to +2.21, P −2.66 to −2.37.", "Where the gap without exact exchange is narrow or closed, as it is here, HSE06's electronic permittivity can be far off.", "The structure's stability wasn't tested in HSE06. In r²SCAN a vibration at Γ is imaginary, at 75i cm⁻¹.", "The remaining notes are on the crystal's structure and ground state.", "At its size, the gap in r²SCAN is typically 20 to 40% too narrow, by our tests, and can be under half the real one."]}, "run_times": {"this_property": ["HSE06 single point (26 atoms, 18 k-points): 62 s on 16 vCPUs (Intel Xeon).", "HSE06 DFPT permittivity and Born charges with their ground state (26 atoms, 18 k-points): 18 min on 32 vCPUs (Intel Xeon).", "r²SCAN DFPT permittivity and Born charges with their ground state (26 atoms, 18 k-points): 2.8 min on 16 vCPUs (Intel Xeon).", "r²SCAN DFPT permittivity and Born charges with their ground state (26 atoms, 48 k-points, 144-point k-mesh for the density and further k-points of its own for the field's response): 3.7 min on 16 vCPUs (AMD EPYC).", "Together these used 11 vCPU-hours."]}}